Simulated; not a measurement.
{"formula": "Ba2NiCu2", "space_group": "R-3m", "property": "plasma frequency and Fermi velocity", "method": {"name": "r²SCAN+rVV10", "program": "The DFT code and BoltzTraP2 26.3.1", "known_error": "In our tests on 28 metals, its plasma frequencies missed the measured ones by 13% in the median and were mostly too high, most of all in the magnets Fe and FeSn, at 1.7 and 2.6 times the measured."}, "notes": ["BoltzTraP2 interpolated the bands from 4318 irreducible k-points. The sums over the Fermi surface are at 300 K, without spin–orbit coupling. The plasma frequency is Drude's, unscreened. All electrons are taken to have one mean free path λ, which isn't calculated. Correlations that make electrons heavier are left out.", "These are the figures of the magnetic order that is given, and can change much with that order.", "The remaining notes are on the crystal's structure and ground state.", "r²SCAN+rVV10 can give a metal moments that are too large, or that the real one lacks, and can choose the wrong order."], "caution": "The crystal's structure or ground state is in some doubt; see the notes after the results.", "structure": {"cell": {"a": 4.189, "c": 27.398}, "sites": [["Ba", "6c", 0, 0, 0.4281], ["Ni", "3a", 0, 0, 0], ["Cu", "6c", 0, 0, 0.3199]], "relaxed_in": "r²SCAN+rVV10", "starting_structure": "a calculated one from the Alexandria database"}, "values": {"plasma_frequency_eV": 3.0, "rms_fermi_velocity_1e5_m_per_s": 2.8, "resistivity_times_mean_free_path_1e-16_ohm_m2": 19.1, "lowest_plasma_frequency_eV": 2.52, "highest_plasma_frequency_eV": 3.21, "resistivity_times_mean_free_path_along_best_axis_1e-16_ohm_m2": 16.9, "resistivity_times_mean_free_path_along_worst_axis_1e-16_ohm_m2": 26.1}, "ground_state": {"method": "r²SCAN+rVV10", "program": "dft", "energy_above_hull_meV_per_atom": 52, "magnetic_order": "antiferromagnetic"}, "notes_on_the_results": {"notes": ["The plasma frequency is 3.21 eV in the ab plane and 2.52 along c, with a root mean square of 3.00. On their own k-mesh, these sums have 1.22 states per eV and atom at the Fermi level.", "The resistivity times λ is 16.9 × 10⁻¹⁶ Ω m² in the ab plane and 26.1 along c, with a harmonic mean of 19.1.", "The remaining notes are on the crystal's structure and ground state.", "Relaxing the crystal in its magnetic order failed or led to another order, so its structure is not its own minimum."]}, "run_times": {"this_property": ["r²SCAN+rVV10 single point with band energies, 20 runs (10 atoms, 361 k-points, spin-polarised): from 16 s (bands at 32 k-points) to 82 s (bands at 480 k-points) on 16 vCPUs (AMD EPYC), summing to 21 min.", "BoltzTraP2, band interpolation and Boltzmann transport, 4 runs (10 atoms): from 4 s (12 bands, 32 irreducible k-points) to 14 s (14 bands, 1,403 irreducible k-points) on 4 vCPUs (Intel Xeon), summing to 30 s.", "BoltzTraP2, band interpolation and Boltzmann transport (10 atoms, 14 bands, 4,318 irreducible k-points): 1.9 min on 32 vCPUs (AMD EPYC).", "Together these used 6.6 vCPU-hours."]}}